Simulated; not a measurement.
{"molecule": "BMe2(NSi2H6)", "what": "The cross section and rate for the ionisation of (disilylamino)dimethylborane by electrons, with its polarisability, in the gas", "formula": "C2H12BNSi2", "ligands": {"Me": "methyl", "NSi2H6": "disilylamido"}, "about": "Each species is calculated as one molecule in vacuum, in its lowest form found. Molecules are chosen to fill series, and some have never been made.", "series": ["The ions of MMe2(NSi2H6), in the gas", "The ions of BMe2X, in the gas"], "method": {"structure": "The lowest form found of the neutral, a singlet, from starts that the learned potential OrbMol-v2 proposed. It was relaxed in ωB97X-D3(BJ), in PySCF.", "cross_section": "The binary-encounter-Bethe (BEB) model of Kim and Rudd (Phys. Rev. A 50, 3954), a formula with no fitted constant, on the binding and kinetic energies of Hartree–Fock orbitals from PySCF 2.15.1. Those are in def2-TZVP. The level with the largest share (98%) of the orbital that ωB97X-D3(BJ)'s ion lacks is moved to ωB97M-V's vertical ionisation energy, as is any that lies above that, and the others keep Hartree–Fock's energies, which are often too deep. The rates depend strongly on those levels, so they're rougher than the peak. It's the total over all the ions that a collision gives, but leaves out excitation followed by autoionisation. Orbitals of like energies are listed together. Atoms beyond Ne have that basis uncontracted, and SBKJC core potentials, after Huo and Kim (Chem. Phys. Lett. 319, 576). Ionisation from those cores is left out.", "on_G₀W₀'s_levels": "The same sum, on ωB97X-D3(BJ)'s orbitals in that basis, with their binding energies from PySCF's G₀W₀ (density-fitted, by analytic continuation), and with no level moved. Each estimates a band of the photoelectron spectrum, without spin–orbit coupling, though beyond about 20 eV a real band often breaks up into satellites. Levels that DFT puts deeper than 40 eV only keep DFT's energies, and are marked so. A level's make-up is Löwdin's, in the free atoms' orbitals.", "dipole_and_polarisability": "ωB97M-V without its VV10 term, in PySCF, with all electrons in x2c-TZVPPall and diffuse functions. The polarisability is the electronic part alone, from the dipole in small static fields."}, "checks_against_measurements": ["On 13 measured peak cross sections of main-group molecules (etchants, CO2 and halides of Si, Ga, Ge and Sn), BEB on Hartree–Fock's levels is off by a mean of 1.54 Å² (20.6%), and it misses the limits that were set beforehand (20% in values, 50% in their differences, and 85% of those with the right sign). Its mean signed error is -9.8%, and its largest is 3.71 Å². Its differences between related molecules are 38% off, and 10 of the 11 that are clearly not zero have the right sign. On those 13, BEB on G₀W₀'s levels is off by 22.7%, and misses the limits too. On 7 more (alcohols, oxides of nitrogen and C2H2), which are too few to judge, the two are off by 12.5% and 20.6%, or 16.1% and 19.5% with a rough value for SiMe4.", "The rates, and the cross sections away from the peak, aren't checked.", "On 240 measured photoelectron bands up to 20 eV, of 50 small closed-shell molecules with no metal (matched in order), G₀W₀ is off by a mean of 0.24 eV (1.6%) and at most 1.0 eV, which passes the limit of 3% that was set beforehand. On 58 measured first bands of closed shells, many with heavy atoms, G₀W₀ is off by a mean of 0.15 eV (1.3%) and at most 0.5 eV, which passes the limit of 3% that was set beforehand. Radicals' aren't checked.", "On 16 measured polarisabilities (of hydrides, halides, three metallocenes and OsO4), ωB97M-V is off by a mean of 0.31 Å³ (3.6%), which passes the limit of 6% that was set beforehand, as do its trends. It had no case like this one, so this counts as unchecked."], "vertical_ionisation_energy_eV": {"ωB97M-V": 10.0, "PBE0-D3(BJ)": 9.7, "r²SCAN-D4": 9.52, "B2GP-PLYP-D3(BJ)": 10.05, "CCSD(T)": 10.15}, "Hartree–Fock_orbitals_[binding_eV,kinetic_eV,electrons]": [[11.1, 31.5, 2, "moved to the ionisation energy"], [11.8, 34.0, 2], [12.5, 17.6, 2], [13.0, 25.1, 2], [13.1, 16.9, 2], [13.7, 24.4, 2], [14.0, 21.8, 2], [14.2, 28.4, 2], [14.5, 25.3, 2], [15.4, 23.8, 4], [16.0, 25.3, 2], [16.9, 26.4, 2], [19.7, 22.0, 2], [20.1, 15.7, 2], [25.2, 33.3, 2], [26.1, 33.3, 2], [31.1, 46.8, 2], [206.8, 296.6, 2], [304.7, 435.8, 4], [422.7, 601.8, 2]], "BEB_cross_section_Å²": {"10 eV": 0.00035, "12 eV": 0.287, "15 eV": 1.75, "20 eV": 5.87, "30 eV": 11.9, "50 eV": 16.5, "70 eV": 17.2, "100 eV": 16.5, "200 eV": 12.8, "500 eV": 7.35, "1000 eV": 4.41}, "its_peak": {"eV": 70, "Å²": 17.2}, "BEB_rate_coefficient_for_Maxwellian_electrons_m³_per_s": {"kT = 2 eV": {"value": 2.7e-16, "with_the_methods'_highest_and_lowest_ionisation_energies": [2.6e-16, 3.1e-16]}, "kT = 3 eV": {"value": 2.7e-15, "with_the_methods'_highest_and_lowest_ionisation_energies": [2.6e-15, 2.9e-15]}, "kT = 5 eV": {"value": 2e-14, "with_the_methods'_highest_and_lowest_ionisation_energies": [2e-14, 2.1e-14]}, "kT = 10 eV": {"value": 1.2e-13, "with_the_methods'_highest_and_lowest_ionisation_energies": [1.1e-13, 1.2e-13]}}, "on_G₀W₀'s_levels": {"G₀W₀_levels_[binding_eV,kinetic_eV,electrons,make-up]": [[10.4, 32.5, 2, "51% N 2p, 33% H 1s"], [11.0, 34.7, 2, "47% C 2p"], [12.0, 17.9, 2, "59% H 1s, 32% Si 3p"], [12.2, 29.7, 2, "33% H 1s, 22% N 2p"], [12.6, 16.1, 2, "58% H 1s, 35% Si 3p"], [12.9, 22.4, 2, "44% H 1s, 27% C 2p"], [13.3, 25.5, 4, "35% H 1s, 28% C 2p"], [13.8, 25.7, 2, "56% C 2p, 40% H 1s"], [14.3, 25.3, 2, "28% H 1s, 22% N 2p"], [14.6, 22.8, 2, "42% C 2p, 27% H 1s"], [15.0, 26.0, 2, "56% C 2p, 26% H 1s"], [15.6, 27.7, 2, "27% H 1s, 25% N 2p"], [18.1, 21.2, 2, "30% Si 3s, 30% H 1s"], [18.5, 15.5, 2, "39% Si 3s, 30% H 1s"], [22.2, 33.8, 2, "47% C 2s, 33% H 1s"], [22.9, 34.0, 2, "47% C 2s, 31% H 1s"], [26.2, 46.7, 2, "57% N 2s"], [186.5, 296.1, 2, "99% B 1s", "DFT's"], [278.8, 435.4, 4, "99% C 1s", "DFT's"], [391.7, 601.3, 2, "100% N 1s", "DFT's"]], "BEB_cross_section_Å²": {"12 eV": 0.293, "15 eV": 2.36, "20 eV": 7.12, "30 eV": 13.6, "50 eV": 18.3, "70 eV": 19.0, "100 eV": 18.1, "200 eV": 13.9, "500 eV": 7.92, "1000 eV": 4.74}, "its_peak": {"eV": 68, "Å²": 19.0}, "BEB_rate_coefficient_for_Maxwellian_electrons_m³_per_s": {"kT = 2 eV": 3.3e-16, "kT = 3 eV": 3.3e-15, "kT = 5 eV": 2.4e-14, "kT = 10 eV": 1.3e-13}, "agreement": "Its first level, at 10.41 eV, is 4% above ωB97M-V's vertical ionisation energy. Its peak is 10% above that on Hartree–Fock's levels, and its rate at kT = 3 eV is 23% above theirs."}, "in_ωB97M-V": {"dipole_moment_D": 0.43, "mean_polarisability_Å³": 14.7}, "atoms_in_ωB97X-D3(BJ)_Å": "B 0.000 0.000 0.000; C 0.217 -0.745 -1.382; H 1.209 -0.463 -1.780; H -0.518 -0.518 -2.169; H 0.242 -1.838 -1.246; C 0.568 -0.674 1.317; H 1.468 -1.273 1.105; H 0.807 0.016 2.142; H -0.188 -1.382 1.703; Si -1.208 2.023 -1.423; N -0.695 1.257 0.057; Si -1.012 1.993 1.607; H -2.349 1.305 -2.051; H -1.635 3.409 -1.109; H -0.092 2.082 -2.401; H -1.616 1.012 2.543; H -1.970 3.108 1.407; H 0.227 2.535 2.224", "run_times": ["ωB97X-D3(BJ) relaxations of a neutral species, with its vibrations, and its single points in four functionals and with spin–orbit coupling, and its ions at that structure, its Hartree–Fock orbitals and its dipole in small fields, in PySCF (18 atoms): 475 s on 8 vCPUs (AMD EPYC).", "ωB97X-D3(BJ) single points of a neutral and its cation, with the neutral's Hartree–Fock orbitals and G0W0 levels, in PySCF (18 atoms): 98 s on 4 vCPUs (Intel Xeon)."]}